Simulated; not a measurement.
{"formula": "Ba3MgIr2O9", "space_group": "P6_3/mmc", "property": "orbital make-up of the electronic states", "method": {"name": "r²SCAN, with Löwdin's projections of the states", "program": "Our DFT code (and our DFT code for the ground state's spin–orbit coupling)", "known_error": "In our tests on 61 crystals, our DFT code and VASP agreed within 0.05 eV on a centre and 1 point on a share nine times in ten, but another choice of orbitals often changes a share by 10 to 60% of itself, and typically moves a centre by 0.1 eV, or by 0.3 for an early metal's d and 0.7 for a metal's p."}, "notes": ["Our DFT code projects the states on free atoms' orbitals, made orthogonal by Löwdin's method, and our own script averages over energy, so counts and shares are approximate.", "A shell's centre is the mean energy of the middle 80% of its filled states, over all its element's atoms, and its marks are the means around their 10% and 90% points. Its count includes its share of the bonds, so a formally empty shell has one too.", "What a shell has below the lowest energy that is counted, as in the 2s bands of N, O and F, is left out, so its count can be short.", "Energies are from the Fermi level, and states are counted down to −12 eV, or −17 for Ba 5p. A shell may have gaps between its marks, so its centre is a mean and needn't be a level. Weight in a distant band can pull a mark far out, and the centre too.", "Densities of states are of both spins, and are converged to about 5%, except beside narrow peaks and in dips. Those at the Fermi level are averaged over about 0.1 eV, so beside a steep edge they take in its tail.", "The rest of the states lies in shells that aren't named, such as most elements' outer s, or in no orbital, as between the atoms. Most metals' empty p shells aren't projected on, so their neighbours' counts and shares take in part of that weight.", "The empty d shell of Ba is projected on for the shares, and not for the counts.", "The d shell of Ba is wide enough to take in part of the neighbours' states, so its weight at the Fermi level can be too high.", "These states are calculated without spin–orbit coupling, which would split Ba 5p and Ir 5d.", "The remaining notes are on the crystal's structure and ground state.", "Without a U, r²SCAN can turn an insulating oxide or halide with moments into a metal.", "The magnetic orders were compared without spin–orbit coupling, which is strong on Ir, and can change which is lowest.", "r²SCAN can give a metal moments that are too large, or that the real one lacks, and can choose the wrong order."], "caution": "The crystal's structure or ground state is in some doubt; see the notes after the results.", "structure": {"cell": {"a": 5.759, "c": 14.18}, "sites": [["Ba", "2b", 0, 0, 0.25], ["Ba", "4f", "1/3", "2/3", 0.0849], ["Mg", "2a", 0, 0, 0], ["Ir", "4f", "1/3", "2/3", 0.6602], ["O", "6h", 0.5099, 0.0198, 0.25], ["O", "12k", 0.1728, 0.3456, 0.5832]], "relaxed_in": "r²SCAN", "starting_structure": "a calculated one from the Materials Project"}, "values": {"filled_shells": {"Ba 5p": {"electrons_per_atom": 5.9, "centre_eV": -11.72, "lower_mark_eV": -12.1, "upper_mark_eV": -10.4}, "Ir 5d": {"electrons_per_atom": 6.4, "centre_eV": -4.72, "lower_mark_eV": -7.2, "upper_mark_eV": -0.4}, "O 2p": {"electrons_per_atom": 5.1, "centre_eV": -3.58, "lower_mark_eV": -6.7, "upper_mark_eV": -1.3}}, "states_at_the_fermi_level_per_eV_per_atom": 0.18, "mean_states_per_eV_per_atom_in_ranges_from_the_fermi_level": {"−1.5 to 0 eV": 0.36, "−0.3 to 0 eV": null, "0 to 0.3 eV": 0.49, "0 to 1.5 eV": 0.18}, "shares_at_the_fermi_level_percent": {"Ir 5d": 48, "O 2p": 46, "Ba 5d": 3, "the rest": 2}, "states_at_the_fermi_level_per_eV_per_atom_of_its_element": {"Ba 5d": 0.03, "Ir 5d": 0.66, "O 2p": 0.14}}, "ground_state": {"method": "r²SCAN", "program": "Our DFT code, and our DFT code for spin–orbit coupling, in r²SCAN's locally collinear form", "energy_above_hull_meV_per_atom": 6, "magnetic_order": "antiferromagnetic"}, "notes_on_the_results": {"notes": ["No value is given for the mean density of states from −0.3 to 0 eV, since the k-mesh may be too coarse for it.", "Within 1.5 eV of the Fermi level the density of states, per eV and atom and averaged over about 0.1 eV, is highest (0.73) at −0.35 eV. It stays above half of that from −0.53 to −0.12 eV. Within 1.5 eV of the Fermi level it is lowest (0.000) at the upper end of that range.", "The remaining notes are on the crystal's structure and ground state.", "Spin–orbit coupling takes the ground state's density of states at the Fermi level from 0.18 to 0.33 per eV per atom. The states vary steeply with energy near the Fermi level, so their average can be far from the density at that level itself.", "By the formula's charges, its Ir has four 5d electrons, and in an octahedron spin–orbit coupling usually leaves such an ion with no moment (J = 0). So the real crystal may well have no moments on Ir, and no order of them. In our tests K₂OsBr₆ and Ba₂YIrO₆ kept their moments even with the coupling, though both are really non-magnetic (Warzanowski et al., doi:10.1103/PhysRevB.108.125120, 2023; and Hammerath et al., arXiv:1707.06027, 2017).", "With the coupling, single spins ended up to 88° from their starting order and axis, so its changes include that.", "With spin–orbit coupling, Ir's spin density can point many ways within each atom, and r²SCAN has no unique form for that. The run with it takes the locally collinear form, which follows the spin's direction at each point. The gap and Ir's spin can depend strongly on that choice, and on the code. The projected form, which is our DFT code's default and takes only the spin along one axis, tends to give narrower gaps, and the multicollinear form wider ones. None is known to be the most accurate."]}, "run_times": {"this_property": ["Our DFT code, r²SCAN single point with density of states, 2 runs (60 atoms, 72 k-points, 420-point k-mesh for the density of states, spin-polarised): 9.0 to 9.7 min each on 16 vCPUs (AMD EPYC).", "Of these, the runs added for the analysis of the shells (methods run: r²SCAN) used 2.6 vCPU-hours.", "Of these, the runs added for the analysis of the Fermi level (methods run: r²SCAN) used 2.4 vCPU-hours.", "A calculation may also rest on runs that weren't added for it."]}}